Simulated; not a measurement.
{"formula": "Sc4HfAs5", "space_group": "Immm", "property": "plasma frequency and Fermi velocity", "method": {"name": "r²SCAN", "program": "The DFT code and BoltzTraP2 26.3.1", "known_error": "In our tests on 28 metals, its plasma frequencies missed the measured ones by 13% in the median and were mostly too high, most of all in the magnets Fe and FeSn, at 1.7 and 2.6 times the measured."}, "notes": ["BoltzTraP2 interpolated the bands from 507 irreducible k-points. The sums over the Fermi surface are at 300 K, without spin–orbit coupling. The plasma frequency is Drude's, unscreened. All electrons are taken to have one mean free path λ, which isn't calculated. Correlations that make electrons heavier are left out."], "values": {"plasma_frequency_eV": 3.42, "rms_fermi_velocity_1e5_m_per_s": 6.74, "resistivity_times_mean_free_path_1e-16_ohm_m2": 29.4, "lowest_plasma_frequency_eV": 2.85, "highest_plasma_frequency_eV": 3.74, "resistivity_times_mean_free_path_along_best_axis_1e-16_ohm_m2": 25.5, "resistivity_times_mean_free_path_along_worst_axis_1e-16_ohm_m2": 40.6}, "structure": {"cell": {"a": 3.853, "b": 5.448, "c": 19.295}, "sites": [["Sc", "4i", 0, 0, 0.2001], ["Sc", "4i", 0, 0, 0.3991], ["Hf", "2a", 0, 0, 0], ["As", "2d", 0.5, 0, 0.5], ["As", "4j", 0.5, 0, 0.099], ["As", "4j", 0.5, 0, 0.3]], "relaxed_in": "r²SCAN", "starting_structure": "a calculated one from the Alexandria database"}, "ground_state": {"method": "r²SCAN", "program": "dft", "energy_above_hull_meV_per_atom": 3, "magnetic_order": "none"}, "notes_on_the_results": {"notes": ["The plasma frequency is 3.74 eV along b, 3.61 along a and 2.85 along c, with a root mean square of 3.42. On their own k-mesh, these sums have 0.20 states per eV and atom at the Fermi level.", "The resistivity times λ is 25.5 × 10⁻¹⁶ Ω m² along b, 26.0 along a and 40.6 along c, with a harmonic mean of 29.4."]}, "run_times": {"this_property": ["r²SCAN single point with band energies, 5 runs (10 atoms, 200 k-points): from 8 s (bands at 76 k-points) to 18 s (bands at 507 k-points) on 16 vCPUs (AMD EPYC), summing to 75 s.", "BoltzTraP2, band interpolation and Boltzmann transport, 3 runs (10 atoms, 7 bands): from 6 s (76 irreducible k-points) to 7 s (507 irreducible k-points) on 4 vCPUs, summing to 19 s.", "Together these used 21 vCPU-minutes."]}}